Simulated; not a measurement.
{"formula": "C7H8BNO2", "space_group": "P2_12_12_1", "property": "band gap under pressure", "method": {"name": "r²SCAN+rVV10, from cells of slightly less and more volume with the shape and atoms relaxed, at 0 K", "program": "dft", "known_error": "In our tests of r²SCAN on nine mostly stiff crystals without moments, the gap's dE/d ln V was on average 1.0 eV from the measured one and its dE/dP 7 meV per GPa, though a soft crystal's error per GPa can be many times that."}, "notes": ["Its molecules, chains or layers are only weakly bound to one another, so the modulus, and any slope per GPa, is rough.", "The remaining notes are on the crystal's structure and ground state.", "The gap in r²SCAN+rVV10 is typically 20 to 30% too narrow, by our tests."], "caution": "Some of these results are doubtful; see the notes after them.", "values": {"gap_slope_with_pressure_meV_per_GPa": -2.4, "gap_slope_with_log_volume_eV": 0.04, "least_direct_gap_slope_with_log_volume_eV": -0.12, "hydrostatic_bulk_modulus_GPa": 17.3}, "structure": {"cell": {"a": 7.558, "b": 7.991, "c": 11.138}, "sites": [["C", "4a", 0.0155, 0.1005, 0.4554], ["C", "4a", 0.0762, 0.9396, 0.4826], ["C", "4a", 0.104, 0.2314, 0.5111], ["C", "4a", 0.1858, 0.5446, 0.7606], ["C", "4a", 0.2077, 0.9463, 0.1159], ["C", "4a", 0.2127, 0.9153, 0.5645], ["C", "4a", 0.2444, 0.6084, 0.3281], ["H", "4a", 0.0141, 0.8329, 0.4398], ["H", "4a", 0.0426, 0.5598, 0.7696], ["H", "4a", 0.0683, 0.3614, 0.4983], ["H", "4a", 0.1016, 0.9571, 0.181], ["H", "4a", 0.1549, 0.2921, 0.8308], ["H", "4a", 0.2034, 0.5821, 0.4202], ["H", "4a", 0.2511, 0.6601, 0.7908], ["H", "4a", 0.2557, 0.7906, 0.5892], ["B", "4a", 0.148, 0.627, 0.1361], ["O", "4a", 0.096, 0.661, 0.2585], ["O", "4a", 0.2312, 0.5137, 0.6383], ["N", "4a", 0.2399, 0.2092, 0.5871]], "relaxed_in": "r²SCAN+rVV10", "starting_structure": "a measured one from the Crystallography Open Database"}, "ground_state": {"method": "r²SCAN+rVV10", "program": "dft", "energy_above_hull_meV_per_atom": 246, "band_gap_eV": 3.47, "magnetic_order": "none"}, "notes_on_the_results": {"notes": ["With 2% less and more volume (steps of 0.02 in ln V), and the shape and atoms relaxed, the pressure changes by +0.38 and −0.31 GPa, which is a bulk modulus of 17.3 GPa. Each 1% of volume changes a by 0.32%, b by 0.29% and c by 0.39%.", "The r²SCAN+rVV10 gap changes by −1 meV when squeezed and by +1 meV when stretched, so dE/d ln V is 0.04 eV and dE/dP is −2.4 meV per GPa.", "The least direct gap changes by +1 meV when squeezed and by −4 meV when stretched, so its dE/d ln V is −0.12 eV and its dE/dP is 6.8 meV per GPa. The two sides differ, so that slope is rough.", "A slope of under 1 eV in the volume is within the method's error, so even its sign is unsure."]}, "run_times": {"this_property": ["r²SCAN+rVV10 relaxation in a fixed cell, 8 runs (76 atoms, 72 k-points): from 58 s (1 step) to 3.9 min (8 steps) on 16 vCPUs (Intel Xeon), summing to 18 min.", "r²SCAN+rVV10 single point with band energies, 3 runs (76 atoms, 18 k-points, bands at 43 k-points): 65 to 68 s each on 16 vCPUs (Intel Xeon), summing to 3.3 min.", "Together these used 5.8 vCPU-hours."]}}